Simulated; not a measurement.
{"formula": "La3NpO8", "space_group": "Cmcm", "property": "band gap", "method": {"name": "HSE06, without phonons or spin–orbit coupling, but for the values that name the coupling", "program": "dft", "known_error": "In our three tests on gaps that end in an empty f level, HSE06 without spin–orbit coupling lay 0 to 1.1 eV above the measured optical gap."}, "notes": ["HSE06's band edges were sought on its k-mesh, at points where the ground state's bands lie at or near their edges, and where its own levels pointed to a narrower gap. So a place that symmetry doesn't fix is usually taken from those bands, and is only rough.", "The change that spin–orbit coupling makes to the gap is from HSE06 made self-consistent with it.", "Coordinates of k are in the reciprocal axes of the conventional cell."], "values": {"band_gap_eV": 2.81, "gap_type": "direct", "valence_top_at": "near k = (0, 0.5, 0)", "conduction_bottom_at": "near k = (0, 0.5, 0)", "least_direct_gap_eV": 2.81, "band_gap_with_spin_orbit_eV": 2.6, "least_direct_gap_with_spin_orbit_eV": 2.6}, "structure": {"cell": {"a": 8.875, "b": 12.499, "c": 6.471}, "sites": [["La", "4c", 0, 0.1024, 0.25], ["La", "8g", 0.2182, 0.3922, 0.25], ["Np", "4c", 0, 0.6842, 0.25], ["O", "4c", 0, 0.5245, 0.25], ["O", "4c", 0, 0.8428, 0.25], ["O", "8e", 0.1622, 0, 0], ["O", "8f", 0, 0.3076, 0.0564], ["O", "8g", 0.2295, 0.6947, 0.25]], "relaxed_in": "r²SCAN", "starting_structure": "a guess, made by putting other elements into another crystal's structure, and relaxing or resizing it with learned potentials"}, "ground_state": {"method": "r²SCAN", "program": "dft", "energy_above_hull_meV_per_atom": 29, "band_gap_eV": 1.13, "band_gap_with_spin_orbit_eV": 0.96, "magnetic_order": "none"}, "notes_on_the_results": {"notes": ["The conduction bands are as low at the zone-boundary point k = (0, 1, 0), to within 0.01 eV."]}, "run_times": {"this_property": ["HSE06 single point with band energies, 2 runs (24 atoms): 3.5 min (3×3×3 k-mesh, bands at 4 k-points) and 6.2 min (54 k-points, bands at 6 k-points) on 16 vCPUs.", "HSE06+SOC single point with band energies (24 atoms, 3×3×3 k-mesh, bands at 4 k-points): 31 min on 16 vCPUs (Intel Xeon).", "Together these used 11 vCPU-hours."]}}